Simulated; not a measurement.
{"formula": "Ca3PtZn8", "space_group": "R-3m", "property": "optical response and colour of a metal", "method": {"name": "r²SCAN", "program": "dft", "known_error": "In our tests on 21 metals, its reflectance near 633 nm missed the measured one by 4 percentage points in the median, but by 19 to 28 in copper, TiN and AuAl₂, and in an earlier test by 38 in VN."}, "notes": ["The spectrum is that of independent particles, without local fields or spin–orbit coupling. The free electrons' damping isn't calculated, but taken as 0.1 eV. The transitions between bands are smeared by 0.1 eV, and their lifetimes, which would smooth peaks and dips, are left out.", "A reflectance is a flat surface's at normal incidence, and the colour is that of its mirror reflection in daylight. They and ε are means over polarisations. The film is free-standing and has that mean ε, and the sunlight is AM1.5G. The sphere is far smaller than the wavelength, and a value for a range is a mean over photon energy. The dip is the lowest clear local minimum from 390 to 750 nm, and its place is only rough.", "The lowest plasmon is taken as the first energy at which ε₁ rises through zero with an ε₂ under 2, or under 5 if that zero is sharp. The strongest peak of energy loss can lie far higher. Over 8 eV ε₁ often grazes zero, so the plasmon can be many eV wide, and another zero could have counted. Its energy hasn't been tested against measurement."], "values": {"unscreened_plasma_energy_of_free_electrons_eV": 4.71, "polarisation_of_plasmon_and_onset": "none, as they are those of the mean ε", "lowest_plasmon_eV": 11.61, "interband_onset_eV": null, "reflectance_percent": {"450 nm": 66, "550 nm": 72, "633 nm": 66, "650 nm": 65}, "permittivity_at_633_nm": {"ε1": -11, "ε2": 22}, "dip_in_reflectance": {"wavelength_nm": 670, "reflectance_percent": 64}, "interband_ε2": {"0.5 eV": 137, "0.75 eV": 64, "1 eV": 37, "1.25 eV": 24, "1.5 eV": 17, "2 eV": 22, "3 eV": 6.0, "5 eV": 5.7}, "plasmonic_quality_−ε1/ε2_at_633_nm": 0.5, "colour_CIELAB": {"L*": 87, "a*": -5, "b*": 4, "C*": 6}, "sunlight_absorbed_by_an_opaque_piece_percent": 28, "daylight_through_a_10_nm_film_percent": 24, "width_of_hyperbolic_range_eV": 0.0, "absorption_of_a_small_sphere_in_water_um2_per_um3": {"400 to 700 nm": 22, "700 to 1350 nm": 4.4}, "mean_interband_ε2_from_800_to_2500_nm": 48}, "structure": {"cell": {"a": 5.387, "c": 25.79}, "sites": [["Ca", "3a", 0, 0, 0], ["Ca", "6c", 0, 0, 0.1446], ["Pt", "3b", 0, 0, 0.5], ["Zn", "6c", 0, 0, 0.3325], ["Zn", "18h", 0.1656, 0.8344, 0.4152]], "relaxed_in": "r²SCAN", "starting_structure": "a guess, made by putting other elements into another crystal's structure, and relaxing or resizing it with learned potentials"}, "ground_state": {"method": "r²SCAN", "program": "dft", "energy_above_hull_meV_per_atom": 1, "magnetic_order": "none"}, "notes_on_the_results": {"notes": ["The free electrons' plasma energy is 4.71 eV (4.7 across c and 4.8 along c). With the transitions between bands, the lowest plasmon lies at 11.61 eV, where the mean ε₁ rises through zero and ε₂, with the free electrons' part, is 0.86.", "The mean ε₂ of the transitions between bands is already over 1 at 0.3 eV, the lowest energy that is looked at, so no onset is given. A clear window, in which it stays under 1 just above the plasmon, is looked for only where the plasmon lies under 5 eV.", "At 633 nm, depending on the polarisation, it reflects 64% across c and 70% along c, a contrast of 6 points.", "The absorption of a small sphere of it in water has no strong, clear peak between 0.5 and 5 eV, but rises to 88 μm² per μm³ by 5 eV. The sphere's plasmon needs ε₁ near −3.5 and a small ε₂."]}, "run_times": {"this_property": ["r²SCAN single point with independent-particle optics (12 atoms, 256 k-points, 159 bands, k·p interpolation between the k-points): 1.8 min on 4 vCPUs (AMD EPYC)."]}}